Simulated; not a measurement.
{"title": "Diffusion of Bi through NbC, by C vacancies", "series": ["Bi in conducting carbides, on a non-metal's site", "Guests in NbC, on the C site"], "method": "Plane-wave PAW DFT in our DFT code, in a neutral periodic cell of the ideal crystal, of fixed size, at 0 K, with no zero-point energy or spin–orbit coupling. The learned potential PET-OMat-S 1.0 proposed starting structures, and gives none of the values. r²SCAN relaxed them with quicker settings: a 2×2×2 k-mesh, a smearing of 0.2 eV, coarser grids, larger cores for a host's late metals, and plane waves that fade out around 390 eV. r²SCAN's energies are single points at those structures, on a 5×5×5 mesh (interpolated from a coarser one) with that cutoff at 390 eV and a search for lower electronic and magnetic states, and are extrapolated from a smearing of 0.1 eV to none. PBEsol, RPBE and optB86b-vdW gave single points on the coarse mesh, with spin only where r²SCAN has moments and with those structures stretched to each one's own lattice, and take r²SCAN's correction for the mesh.", "search": "The potential found 8 forms and tried 103 paths between them. r²SCAN then made 10 relaxations, screened the saddles that could matter by single points, and made 11 climbing-image elastic bands, from bent starts. No saddle's vibrations were calculated. The search allows one vacancy, within 5.8 Å of the guest, and at most one host atom on a wrong site, so it leaves out clusters of vacancies. This is diffusion through the perfect lattice, while in a real film grain boundaries are often much faster.", "definitions": "The migration barrier is the highest saddle of the lowest path found on which the guest can travel without end, over the defect's lowest form. The pair has to travel as a whole, so the vacancy must also get round the guest, or leave it and come back. A binding energy is positive where the two attract. The activation energies are the highest saddle over the lone guest on its site, with and without the cost of making the vacancy, and hold at low temperature while few guests are paired. But where a vacancy costs less than the binding energy, most guests on these sites are paired in equilibrium, so the one with equilibrium vacancies counts from the pair, and equals the migration barrier. Clusters aren't allowed for. A guest that prefers another sort of site has to pay that difference too. A removed host atom goes to a reservoir at either of two limits. Each is where the host meets that pure element (body-centred cubic Nb; diamond) or, if that comes first, where the other element's vacancies cost nothing. Each method has its own limits, which are named as in r²SCAN. These are outer bounds, which ignore antisites, the host's other compounds and any that the guest would form. A relaxation volume is by how much the defect would swell a free crystal, and directions are on the conventional cell's three axes.", "known_errors": "Against measurements, the main method's activation energies with equilibrium vacancies, taken at a pure element's chemical potential or midway between the two and not at these records' narrower limits, were 51% off on average (2.25 eV, and at worst 101% too high, for Mo in MoSi₂) for 10 cases in TiC, ZrC, NbC, NiAl, MoSi₂, TiSi₂, CoSi₂ and TiN, and 9 were too high. That misses our mark for the values. The other functionals erred alike. The cell's size and the search's limits explain a part. The rest, which wasn't tested, is probably that real samples are off stoichiometry, and diffuse by clusters of defects or along boundaries. So diffusion in a real film may be many decades faster. The barrier wasn't checked apart from the other terms. In tests, a final mesh 1.6 times as dense moved 9 barriers by 0.01 eV on average (0.4% of their size, and 0.03 eV at most), and 21 vacancies' formation energies by 0.03 eV on average (1.4% of their size, and 0.13 eV at most). Cells of twice the size moved 14 barriers by 0.09 eV on average (3.0% of their size, and 0.39 eV at most), and 12 vacancies' formation energies by 0.07 eV on average (2.3% of their size, and 0.29 eV at most). VASP in our DFT code's place moved 7 barriers by 0.01 eV on average (0.3% of their size, and 0.02 eV at most), and 4 vacancies' formation energies by 0.01 eV on average (0.3% of their size, and 0.02 eV at most). The search can miss a lower path or form. Of 53 routes that a test searched again, twice as hard and with other potentials, 4 ended with a saddle or a resting form over 0.1 eV lower, and 2 with one that much higher, by up to 23% of the barrier. Binding energies are less sure in proportion. The denser mesh moved 7 of them by 0.03 eV on average (9% of their size, and 0.06 eV at most), and the larger cells moved 10 by 0.04 eV (10%, and 0.14 eV at most).", "host": {"name": "NbC", "structure": "rock salt", "space_group": "Fm-3m (225)", "r²SCAN lattice constants, Å": [4.482, 4.482, 4.482], "r²SCAN bulk modulus, GPa": 311, "supercell": "128 sites, at least 12.68 Å from their images", "formation energy, eV per atom": {"r²SCAN": -0.69, "PBEsol": -0.63, "RPBE": -0.61, "optB86b-vdW": -0.65}, "r²SCAN mean Bader charges, e": {"Nb": 1.85, "C": -1.85}}, "values": {"migration barrier, eV": {"r²SCAN": 3.39, "PBEsol": 3.53, "RPBE": 3.12, "optB86b-vdW": 3.52}, "binding energy of the lowest pair, eV": {"r²SCAN": 0.02, "PBEsol": 0.05, "RPBE": 0.0, "optB86b-vdW": 0.11}, "activation energy at a fixed concentration of vacancies, eV": {"r²SCAN": 3.37, "PBEsol": 3.48, "RPBE": 3.12, "optB86b-vdW": 3.41}, "r²SCAN binding energy of a pair 5.49 Å apart, eV": -0.02, "the path's highest hop that moves the guest": {"in which": "the guest moves 2.92 Å", "its top over the lowest pair, eV": {"r²SCAN": 2.87, "PBEsol": 2.98, "RPBE": 2.66, "optB86b-vdW": 2.99}}, "directions": "That barrier is for travel in all three dimensions."}, "rates": {"about": "Each is log₁₀ of a rate in s⁻¹, as ν exp(−E/kT) with that functional's energy. ν is 11 THz, the frequency in a sine-shaped well of the limiting hop's r²SCAN height, length and mass. That leaves out the entropy and the number of equivalent hops, which can add two or more decades, and an error of 0.1 eV is 0.75 decades at 400 °C.", "one pair's passages over the highest saddle": {"100 °C": {"r²SCAN": -32.7, "PBEsol": -34.6, "RPBE": -29.1, "optB86b-vdW": -34.5}, "400 °C": {"r²SCAN": -12.3, "PBEsol": -13.4, "RPBE": -10.3, "optB86b-vdW": -13.3}, "800 °C": {"r²SCAN": -2.9, "PBEsol": -3.5, "RPBE": -1.6, "optB86b-vdW": -3.5}}}, "the lowest form, in r²SCAN": {"form": "The guest is on a site of C, 0.2 Å from its centre. Empty site: C (4.3 Å from the guest).", "guest's nearest atoms' distances, Å": {"Nb": [2.57, 2.58, 2.58, 2.58, 2.58, 2.66], "C": [3.05, 3.05, 3.05, 3.05, 3.2, 3.2, 3.2, 3.2, 3.33, 3.33, 3.33, 3.33]}, "guest's Bader charge, e": -0.55, "guest's Bader volume, Å³": 19.9, "guest's moment, μB": 0.0, "relaxation volume, Å³": 19.5, "atoms around the guest (x y z from it, Å)": "Nb 2.57 0.00 -0.01; Nb -0.25 2.56 0.00; Nb -0.25 -0.01 2.56; Nb -0.23 -2.57 0.01; Nb -0.23 0.01 -2.57; Nb -2.66 -0.01 -0.01; C 2.07 0.00 2.24; C 2.07 2.24 0.00; C 2.07 0.00 -2.25; C 2.07 -2.25 0.00; C -0.20 2.26 2.26; C -0.19 -2.26 -2.26; C -0.20 2.26 -2.26; C -0.20 -2.26 2.26; C -2.44 0.00 -2.26; C -2.44 -2.26 0.00; C -2.44 2.26 0.00; C -2.44 0.00 2.26"}, "the highest saddle, in r²SCAN": {"on a hop in which": "an atom of C moves 3.17 Å", "that atom's nearest atoms' distances, Å": {"Nb": [1.98, 2.01, 2.24, 2.32], "C": [2.47, 2.55]}, "guest's nearest atoms' distances, Å": {"Nb": [2.53, 2.55, 2.55, 2.66, 2.66, 2.75], "C": [2.8, 3.06, 3.16, 3.18, 3.18, 3.19]}, "guest's Bader charge, e": -0.61, "guest's Bader volume, Å³": 21.1, "guest's moment, μB": 0.0, "relaxation volume, Å³": 29.9, "atoms around the guest (x y z from it, Å)": "Nb -0.49 0.45 2.44; Nb 2.48 0.10 -0.57; Nb -0.11 -2.49 -0.56; Nb -2.63 0.15 -0.37; Nb -0.14 2.63 -0.37; Nb -0.14 0.13 -2.74; C 0.89 -1.00 2.45; C 2.15 -2.15 -0.35; C -0.15 2.48 1.95; C 2.13 2.33 -0.33; C -2.50 0.14 1.95; C -2.34 -2.14 -0.33; C 2.13 0.11 -2.62; C -0.12 -2.14 -2.61; C -2.39 2.39 -0.34; C -0.13 2.37 -2.57; C -2.37 0.12 -2.56"}, "path": {"about": "Energies here are r²SCAN's with the quicker settings, over form A, which is the lowest with the final ones. These hops can be repeated without end, and each round advances the guest by 1.58 Å along [1 0 -1] on average.", "forms": {"A": {"energy, eV": 0.0, "form": "The guest is on a site of C, 0.2 Å from its centre. Empty site: C (4.3 Å from the guest)."}, "B": {"energy, eV": 0.08, "form": "The guest is on a site of C, 0.13 Å from its centre. Empty site: C (3.0 Å from the guest)."}}, "hops": [{"from": "B", "to": "B", "in which": "an atom of C moves 3.17 Å", "top, eV": 3.21}, {"from": "B", "to": "B", "in which": "the guest moves 2.92 Å", "top, eV": 2.69}]}, "notes_on_the_results": {"doubts": ["In PBEsol and RPBE, unlike r²SCAN, this ideal crystal would gain by forming vacancies or its elements at any chemical potentials, so they have no values at the limits. In PBEsol that may come only from a slight distortion of the perfect supercell."]}, "run_times": ["r²SCAN relaxation of the perfect supercell, in our DFT code (128 atoms): 99 s on 16 vCPUs (AMD EPYC).", "r²SCAN single points at the full cutoff, on the fine mesh with a search for lower electronic states, and on the coarse mesh, in our DFT code, 2 runs (127 to 128 atoms): 658 to 703 s each on 16 vCPUs (AMD EPYC).", "single points in PBEsol, RPBE, optB86b-vdW, in our DFT code, 2 runs (127 to 128 atoms): 95 to 96 s each on 8 vCPUs (AMD EPYC).", "relaxations of a reference crystal or molecule in each functional, in our DFT code, 8 runs (1 to 8 atoms): 4 to 50 s each on 8 vCPUs (AMD EPYC, Intel Xeon 6975P-C).", "a search for forms and paths with the learned potential PET-OMat-S 1.0, which only proposes structures (127 atoms): 2,675 s on 8 vCPUs (AMD EPYC).", "a stretch of the search for the lowest path, which is many r²SCAN relaxations and elastic bands, in our DFT code (127 atoms): 193 s on one H100.", "r²SCAN single points at the full cutoff, on the fine mesh with a search for lower electronic states, and on the coarse mesh, in our DFT code, 6 runs (127 to 128 atoms): 24 to 32 s each on one H100.", "single points in PBEsol, RPBE, optB86b-vdW, in our DFT code, 2 runs (127 to 128 atoms): 10 to 24 s each on one H100.", "a search for single sites' forms with the learned potential PET-OMat-S 1.0, which only proposes structures, 2 runs (127 to 128 atoms): 61 to 370 s each on 4 vCPUs (AMD EPYC).", "r²SCAN relaxations of one site, in our DFT code, 2 runs (127 to 128 atoms): 92 to 182 s each on 8 vCPUs (AMD EPYC, AMD EPYC 9755)."]}